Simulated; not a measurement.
{"formula": "Ca2CrNbO6", "space_group": "P2_1/c", "property": "band gap and magnetic moments under pressure", "method": {"name": "r²SCAN+U (U = 1 eV on Cr), from cells of slightly less and more volume with the shape and atoms relaxed, at 0 K", "program": "dft", "known_error": "In our tests of r²SCAN on nine mostly stiff crystals without moments, the gap's dE/d ln V was on average 1.0 eV from the measured one and its dE/dP 7 meV per GPa, though a soft crystal's error per GPa can be many times that, and those tests say nothing of a magnet's slopes."}, "notes": ["The remaining notes are on the crystal's structure and ground state.", "In our tests on oxides, the gap in r²SCAN with a U missed measured ones by 0.5 eV on average, and was about as often too wide as too narrow.", "r²SCAN+U can choose the wrong magnetic order, or give one to a crystal that really has none."], "caution": "Some of these results are doubtful; see the notes after them.", "values": {"gap_slope_with_pressure_meV_per_GPa": null, "gap_slope_with_log_volume_eV": null, "least_direct_gap_slope_with_log_volume_eV": 0.53, "log_moment_slope_with_log_volume": 0.19, "hydrostatic_bulk_modulus_GPa": 182}, "structure": {"cell": {"a": 5.403, "b": 5.518, "c": 9.39, "beta": 124.93}, "sites": [["Ca", "4e", 0.2382, 0.0462, 0.7486], ["Cr", "2a", 0, 0, 0], ["Nb", "2d", 0.5, 0, 0.5], ["O", "4e", 0.1634, 0.2069, 0.4573], ["O", "4e", 0.2494, 0.7084, 0.4551], ["O", "4e", 0.3339, 0.0234, 0.25]], "relaxed_in": "r²SCAN+U (U = 1 eV on Cr)", "starting_structure": "a calculated one from the Open Quantum Materials Database"}, "ground_state": {"method": "r²SCAN+U", "program": "dft", "energy_above_hull_meV_per_atom": 0, "band_gap_eV": 2.46, "magnetic_order": "antiferromagnetic"}, "notes_on_the_results": {"notes": ["With 2% less and more volume (steps of 0.02 in ln V), and the shape and atoms relaxed, in the same magnetic order, the pressure changes by +3.80 and −3.49 GPa, which is a bulk modulus of 182 GPa. Each 1% of volume changes a by 0.34%, b by 0.32% and c by 0.35%, and the angles too.", "The r²SCAN+U gap changes by −39 meV when squeezed and by +28 meV when stretched. Those make no single slope. The squeezed side alone gives a dE/d ln V of 1.95 eV and the stretched side 1.41, and neither counts as a result.", "The least direct gap changes by −13 meV when squeezed and by +8 meV when stretched, so its dE/d ln V is 0.53 eV and its dE/dP is −2.9 meV per GPa. The two sides differ, so that slope is rough.", "The integral of the spin density's size, which is 0.31 μB per atom, changes by −0.38% when squeezed and by +0.38% when stretched, so d ln m/d ln V is 0.19.", "A slope of under 1 eV in the volume is within the method's error, so even its sign is unsure."]}, "run_times": {"this_property": ["r²SCAN+U relaxation in a fixed cell, 7 runs (20 atoms, 200 k-points, spin-polarised): from 35 s (2 steps) to 66 s (4 steps) on 16 vCPUs (AMD EPYC), summing to 6.2 min.", "r²SCAN+U single point with band energies, 3 runs (20 atoms, 200 k-points, spin-polarised): from 30 s (bands at 95 k-points) to 36 s (bands at 101 k-points) on 16 vCPUs (AMD EPYC), summing to 1.7 min.", "Together these used 2.1 vCPU-hours."]}}